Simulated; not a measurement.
{"property": "capture of carriers at a defect's level", "host": "wurtzite AlN", "formula": "AlN", "space_group": "P6_3mc", "defect": "Fe on a site of Al", "symbol": "Fe_Al", "level": "(+1/0)", "series": ["Capture at the levels of Fe_Al in wurtzite AlN", "Capture at the (+1/0) level of Fe_Al in wurtzite AlN, alone and with a neighbouring defect", "Capture at the (+1/0) level of defects on a site of Al in wurtzite AlN", "Capture at the (+1/0) level of Fe on a cation's site, in several hosts"], "method": "Every value is calculated by DFT, and not measured, in our plane-wave PAW DFT code. Each is under its method's name: the screened hybrid HSE06; DD-r²SCAN, which is r²SCAN with a share of 1/ε∞ = 0.236 of unscreened exact exchange; the middle-range hybrid HISS; or plain r²SCAN, whose gap is too narrow. The cell has 160 sites, on r²SCAN's lattice, with one mean-value k-point and smooth cutoffs centred on 480 eV (HSE06 and HISS) and 510 eV (DD-r²SCAN and r²SCAN). Each charge's start came from a search of many sites, shapes and spins in r²SCAN and HSE06, on an earlier build. HSE06 relaxed those starts. To find two states that a downhill path joins, one charge's structure is then given the other charge and relaxed. Each method relaxed both states at those spins, and followed each along the line through the minima, with closed shells kept unpolarised. Lower electronic states were searched for at both minima's structures, and not at the other points. The points take a looser SCF tolerance than the default, which moved a test's energy by under 0.2 meV. Where the carrier leaves its orbital on the defect, the difference of the two curves is extended as a straight line. Levels have Kumagai and Oba's correction (Phys. Rev. B 89, 195205), and count from that method's own band edges. The ions beyond the cell are added, as a second vibration that a point charge displaces, to the relaxation energies, Huang–Rhys factors, light, barriers and cross-sections. Cross-sections follow Alkauskas, Yan and Van de Walle (Phys. Rev. B 90, 075202), on each method's anharmonic curves. All take HSE06's electron–phonon coupling with the bands within 26 meV of the edge, uncorrected for the cell's charge, and a point charge's Sommerfeld factor at HSE06's harmonic mean mass. That analysis is by our own code. There is no spin–orbit coupling, dispersion term, vibrational entropy or narrowing of the gap by vibrations.", "lab_check": {"result": "This kind missed most of the marks that were set before it was compared with measurements. Only its levels passed. The figures are HSE06's, mostly for Si, Ge and GaN, and no gate oxide or silicon nitride was checked.", "levels": "Passed in HSE06 and DD-r²SCAN, and missed in the other two. 55 of 57 were found, and missed by 0.13 eV on average (10% of the gap), and by up to 0.67. DD-r²SCAN's missed by 0.13, HISS's by 0.18 and r²SCAN's by 0.28. Differences within a host missed by 0.14 eV, which is 90% of their mean size, though those over 0.2 eV had the right sign in 93% of pairs. The only three in oxides (Ga₂O₃ and ZnO) were all about 0.4 eV too shallow (34 to 71% of their depth). HSE06's gaps of GaN and AlN are 8% too narrow, and the other hybrids' 5 to 16% too wide. Oxides' gaps may be further off.", "relaxation_energies": "Missed. 20 were too large by 0.17 eV on average (53% of the measured mean), as an offset and not a factor, and the other hybrids' were larger still. In GaN about 0.07 eV of that comes from how the measured ones are defined. Changes within a host were good to 28%, and those over 0.1 eV had the right sign in 96% of pairs. Ten phonon energies were 37% too low, largely as they leave out the ions beyond the cell.", "light": "Missed. All 16 energies were too low, by 0.45 eV on average (17%; DD-r²SCAN's missed by 12% and HISS's by 11%) and by up to 1.3 in ZnO, though changes over 0.2 eV within a host all had the right sign. Ten widths in GaN were within 11% on average, but their order was unreliable.", "cross_sections": "Missed badly. 30 of 44 got a value. The 16 that release under three times their relaxation energy were off by a median factor of 10, and by up to 10⁵. The other 14 were off by a median factor of about 6,000, and by up to 10¹⁰ or more, nearly all too low, as were all 7 at attractive centres.", "barriers": "Missed. The cross-sections' own had a value for only 11, which missed by 0.02 eV on average, or as much as their size. Of the 16 classical barriers on the curves, 8 were under 0.1 eV, and the rest were 0.12 to 2.3 eV. So a high barrier or a small cross-section here doesn't show that the real capture is slow."}, "known_error": "A random sample, of 69 levels of 25 defects, was repeated in HSE06 in a cell about twice as large, at one k-point. In gaps over 2 eV the levels moved by 0.3% of the gap on average, the relaxation energies by 1.5% of their mean and the barriers by 5% of theirs. In narrower gaps those were 1.3%, 7% and 27%, the last mostly in a few cases. Cross-sections typically moved under twofold, but at worst by over 10⁵ (in Ge). By the later, fuller set of those repeats, about one in nine distances between the minima, and one in seven Huang–Rhys factors, moved by 10% or more. Searching 26 crossings in all coordinates changed their barriers by about 20% of their mean, and lowered 5 by over 0.1 eV. In a small cell, VASP's HSE06 repeated 172 sums of the two relaxation energies to 0.3% of their mean in the wider gaps, and to 0.5% in the narrower. In one more it ended in another electronic state, and was 55% higher. A barrier that rests on an extended curve is rough. Searching 61 defects again, with three times the random moves, found a lower state at 7 of their 183 stable charges (4%).", "definitions": "Q is the mass-weighted distance along the straight line from the higher charge's minimum (x = 0) to the lower's (x = 1). A charge's relaxation energy is its energy at the other's structure above its own minimum. Its phonon energy is from the cell's curvature along Q about that minimum, and its Huang–Rhys factor counts the phonons in its relaxation. A barrier on the curves is the least classical energy at which the two states meet, with the carrier at its band's edge. Tunnelling or a crossing off the line can make a real activation energy far lower, and a repulsive centre's field adds to it. Marcus's is (released − λ)²/4λ, for the mean relaxation energy λ, where the two are within twofold. A capture is inverted if it releases more than the final charge's relaxation energy. Light's energies are vertical ones, between the level and that band's edge. They're given where they lie in the gap and both charges keep the carrier on the defect, and don't show that it glows. A width is at half height, for a Gaussian. It takes one vibration along the line for all those in the cell, and so is narrower than they would give wherever soft and stiff ones both take part. A cross-section is for direct capture by many phonons alone, into one final structure, and is the coefficient over √(3kT/m), with the density-of-states mass. It leaves out capture through excited or hydrogen-like states, other vibrations, Auger capture and light, so a real one can be far larger. The carrier is taken to be in its band, though many oxides trap holes by themselves. A host's atom between the sites, with an empty site beside it, has sometimes just swung aside by about 1 Å, with its bonds whole. A small v is a vacancy.", "band_gap_eV": {"HSE06": 5.59, "DD-r²SCAN": 6.65, "HISS": 6.62, "r²SCAN": 4.91}, "level_above_valence_band_eV": {"HSE06": 0.41, "DD-r²SCAN": 0.7, "HISS": 0.55, "r²SCAN": 0.35}, "distance_between_the_minima_u½Å": {"HSE06": 0.92, "DD-r²SCAN": 0.9, "HISS": 0.93, "r²SCAN": 0.89}, "longest_move_of_an_atom_Å": {"HSE06": 0.1, "DD-r²SCAN": 0.07, "HISS": 0.07, "r²SCAN": 0.12}, "part_of_each_relaxation_energy_from_ions_beyond_the_cell_eV": 0.2, "states": [{"charge": 1, "net_spin_μB": 4, "structure_in_HSE06": "One Fe lies on a 4-fold site of Al, with 4 N at 1.89 to 1.91 Å.", "relaxation_energy_eV": {"HSE06": 0.55, "DD-r²SCAN": 0.56, "HISS": 0.61, "r²SCAN": 0.52}, "phonon_energy_meV": {"HSE06": 60, "DD-r²SCAN": 62, "HISS": 63, "r²SCAN": 61}, "Huang_Rhys_factor": {"HSE06": 7.5, "DD-r²SCAN": 7.6, "HISS": 8.3, "r²SCAN": 6.9}}, {"charge": 0, "net_spin_μB": 5, "structure_in_HSE06": "One Fe lies on a 4-fold site of Al, with 4 N at 1.95 to 1.97 Å.", "relaxation_energy_eV": {"HSE06": 0.64, "DD-r²SCAN": 0.63, "HISS": 0.67, "r²SCAN": 0.63}, "phonon_energy_meV": {"HSE06": 67, "DD-r²SCAN": 67, "HISS": 68, "r²SCAN": 67}, "Huang_Rhys_factor": {"HSE06": 8.4, "DD-r²SCAN": 8.1, "HISS": 8.7, "r²SCAN": 8.2}}], "electron_capture": {"reaction": "Fe_Al(+1) + e⁻ → Fe_Al(0)", "centre": "attractive", "energy_released_eV": {"HSE06": 5.18, "DD-r²SCAN": 5.95, "HISS": 6.07, "r²SCAN": 4.55}, "barrier_on_the_curves_eV": {"HSE06": "over 2.5", "DD-r²SCAN": "over 2.5", "HISS": "over 2.5", "r²SCAN": "over 2.5"}, "Marcus's_barrier_eV": {"HSE06": "over 2.5", "DD-r²SCAN": "over 2.5", "HISS": "over 2.5", "r²SCAN": "over 2.5"}, "emitted_light_eV": {"HSE06": 4.54, "DD-r²SCAN": 5.32, "HISS": 5.4, "r²SCAN": 3.93}, "its_width_at_0_K_eV": {"HSE06": 0.55, "DD-r²SCAN": 0.54, "HISS": 0.55, "r²SCAN": 0.55}, "absorbed_light_that_frees_the_carrier_eV": {"DD-r²SCAN": 6.51}, "doubts_on_the_cross_section": "In HSE06 the capture releases over three times its relaxation energy, where one vibration gives far too little, and other routes usually take over. An attractive centre often captures much faster through its hydrogen-like states.", "direct_multiphonon_cross_section_at_300_K_cm²": {"HSE06": "under 1e-24", "DD-r²SCAN": "under 1e-24", "HISS": "under 1e-24", "r²SCAN": "under 1e-24"}, "in_HSE06": {"coupling_eV_per_u½Å": 0.0012, "coupling_taken_at": "Fe_Al(0)", "Sommerfeld_factor_at_300_K": 11.0}}, "hole_capture": {"reaction": "Fe_Al(0) + h⁺ → Fe_Al(+1)", "centre": "neutral", "energy_released_eV": {"HSE06": 0.41, "DD-r²SCAN": 0.7, "HISS": 0.55, "r²SCAN": 0.35}, "barrier_rests_on_an_extended_curve_in": "DD-r²SCAN", "barrier_on_the_curves_eV": {"HSE06": 0.01, "DD-r²SCAN": 0.01, "HISS": 0.0, "r²SCAN": 0.02}, "Marcus's_barrier_eV": {"HSE06": 0.01, "DD-r²SCAN": 0.0, "HISS": 0.0, "r²SCAN": 0.02}, "emitted_light_eV": {"DD-r²SCAN": 0.14}, "absorbed_light_that_frees_the_carrier_eV": {"HSE06": 1.05, "DD-r²SCAN": 1.33, "HISS": 1.22, "r²SCAN": 0.98}, "doubts_on_the_cross_section": "A value over 2.7e-14 cm² passes what s-wave scattering allows at 300 K, so it only shows that the capture is very fast.", "direct_multiphonon_cross_section_at_300_K_cm²": {"HSE06": 3.2e-14, "DD-r²SCAN": 3.5e-14, "HISS": 3.8e-14, "r²SCAN": 2.8e-14}, "its_range_among_the_hybrids_in_decades": 0.1, "in_HSE06": {"coupling_eV_per_u½Å": 0.12, "coupling_taken_at": "Fe_Al(+1)", "Sommerfeld_factor_at_300_K": 1.0, "coefficient_at_300_K_cm³_per_s": 3e-07, "cross_section_cm²": {"150 K": 4.8e-14, "450 K": 2.5e-14}, "its_activation_energy_near_300_K_eV": -0.02}}, "agreement_between_methods": {"the_level_lies": {"in the gap's lower half": "HSE06, DD-r²SCAN, HISS and r²SCAN"}, "the_lower_barrier_on_the_curves_is": {"the hole's": "HSE06, DD-r²SCAN, HISS and r²SCAN"}, "the_electron's_capture_is": {"inverted": "HSE06, DD-r²SCAN, HISS and r²SCAN"}, "the_hole's_capture_is": {"not inverted": "HSE06, HISS and r²SCAN", "inverted": "DD-r²SCAN"}, "range_of_λ_among_the_hybrids_as_percent_of_its_mean": 7}, "atoms_in_HSE06": {"orbital_that_takes_the_carrier": "By Löwdin's projections at x = 0.5 and one k-point, which can make like atoms differ, it has 39% on N1 (mostly p), 17% on Fe1 (mostly d), 8% on N3 (mostly p), 7% on N2 (mostly p) and 7% on N4 (mostly p), and 4% on the half of the atoms that is furthest from the defect.", "bonds_and_near_distances_that_change_most_Å_from_+1_to_0": ["N1–Fe1 1.887 → 1.967", "Al4–N1 1.954 → 1.883", "N1–Al3 1.955 → 1.883", "N1–Al5 1.954 → 1.884", "Al1–N3 1.941 → 1.893", "Al2–N2 1.940 → 1.893"], "columns": "atom | place at x = 0, in Å from the defect's middle | move to x = 1, in Å | moments at x = 0 and 1, in μB | Bader charges likewise", "nearest_atoms": ["Fe1 | 0.00 0.00 0.00 | 0.00 0.00 0.03 | 3.57 4.02 | 1.60 1.60", "N1 | 0.00 0.00 1.89 | 0.00 0.00 0.10 | -0.14 0.16 | -1.91 -2.27", "N2 | 1.58 -0.92 -0.54 | 0.02 -0.01 -0.04 | 0.14 0.16 | -2.16 -2.27", "N3 | 0.00 1.83 -0.54 | 0.00 0.03 -0.04 | 0.13 0.16 | -2.16 -2.27", "N4 | -1.58 -0.92 -0.54 | -0.02 -0.01 -0.04 | 0.14 0.16 | -2.16 -2.27", "Al1 | 0.00 1.80 -2.48 | 0.00 0.00 0.00 | 0.01 0.02 | 2.48 2.48", "Al2 | 1.56 -0.90 -2.48 | 0.00 0.00 0.00 | 0.01 0.02 | 2.48 2.48", "Al3 | -1.60 -0.93 2.51 | 0.04 0.02 0.03 | 0.01 0.02 | 2.48 2.48", "Al4 | 1.61 -0.93 2.51 | -0.04 0.02 0.03 | 0.01 0.02 | 2.48 2.48", "Al5 | 0.00 1.85 2.51 | 0.00 -0.05 0.03 | 0.01 0.02 | 2.48 2.48"]}, "curves_in_HSE06": {"columns": "x | Q in u½Å | the cell's energy in eV above its own minimum, of Fe_Al(+1) | of Fe_Al(0). Brackets mark a point that the curve leaves out, as one charge's electrons are changing their state there or before it, and a dash one that wasn't obtained.", "points": ["-2.60 | -2.38 | 2.606 | 5.669", "-1.92 | -1.76 | 1.405 | 3.737", "-1.27 | -1.16 | 0.605 | 2.258", "-0.62 | -0.57 | 0.144 | 1.159", "0.00 | 0.00 | 0.000 | 0.441", "0.25 | 0.23 | 0.023 | 0.249", "0.50 | 0.46 | 0.090 | 0.111", "0.75 | 0.69 | 0.199 | 0.028", "1.00 | 0.92 | 0.347 | 0.000", "1.56 | 1.43 | (0.770) | 0.141", "2.16 | 1.98 | – | 0.602", "2.76 | 2.53 | – | 1.402", "3.40 | 3.11 | – | 2.603"]}, "host_crystal": {"primitive_cell_Å": ["3.1071 0.0000 0.0000", "-1.5536 2.6908 0.0000", "0.0000 0.0000 4.9789"], "supercell_matrix": [[-4, 0, 0], [1, -2, 2], [2, 5, 0]], "nearest_image_Å": 12.4, "means_over_directions_in_r²SCAN": {"optical_permittivity": 4.24, "static_permittivity": 8.23, "mean_longitudinal_optical_phonon_meV": 113}, "masses_of_one_band_and_valley_in_HSE06": {"electron": {"density_of_states": 0.3, "harmonic_mean": 0.3}, "hole": {"density_of_states": 1.6, "harmonic_mean": 0.64}}}, "run_times": ["HSE06 relaxation and search for lower electronic states in our DFT code, 3 runs (160 atoms): 203 to 625 s each on 32 vCPUs (AMD EPYC, Intel Xeon).", "HSE06 in our DFT code: both charges' relaxations, the points of both curves, and the searches for lower electronic states (160 atoms): 141 s on one H100.", "HSE06 relaxation of the perfect supercell, and band edges in the primitive cell, in our DFT code (160 atoms): 16 s on one H200.", "HSE06 electron–phonon couplings with the band edges in our DFT code (160 atoms): 107 s on one H100.", "DD-r²SCAN in our DFT code: both charges' relaxations, the points of both curves, and the searches for lower electronic states (160 atoms): 181 s on one H100.", "DD-r²SCAN relaxation of the perfect supercell, and band edges in the primitive cell, in our DFT code (160 atoms): 17 s on one H200.", "HISS in our DFT code: both charges' relaxations, the points of both curves, and the searches for lower electronic states (160 atoms): 187 s on one H100.", "HISS relaxation of the perfect supercell, and band edges in the primitive cell, in our DFT code (160 atoms): 34 s on one H200.", "r²SCAN in our DFT code: both charges' relaxations, the points of both curves, and the searches for lower electronic states (160 atoms): 598 s on 32 vCPUs (Intel Xeon).", "r²SCAN relaxation of the perfect supercell, and band edges in the primitive cell, in our DFT code (160 atoms): 12 s on one H200."]}